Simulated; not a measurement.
{"formula": "Cs2GdScSe4", "space_group": "P-3m1", "property": "electric field gradients and quadrupole couplings", "method": {"name": "r²SCAN+rVV10", "program": "dft", "known_error": "In our tests on 74 crystals, none a known magnet or with a U, 83 quadrupole couplings lay typically 10% from the measured ones, but small ones can be far off, and in four salts with nearly degenerate d orbitals Fe's Mössbauer splittings were mostly 1.6 to 3 times too large."}, "notes": ["The gradients are for atoms at rest. Vzz is the tensor's principal value of largest size. A coupling is the size of eQVzz/h, for the isotope's tabulated quadrupole moment Q (Stone, IAEA, INDC(NDS)-0833, 2021). A site's number counts its element's sites in the structure's order.", "Spin–orbit coupling is left out, which can move the gradients at and beside Gd. In our tests it moved some heavy elements' by next to nothing, and Bi's in Bi₂Se₃ by over half.", "The gradient at Gd is less sure than the known error says: in our tests on three metals, Gd's was 0.4 to 1.6 times the measured one.", "The gradients are those of the magnetic state, whose order, uneven filling of the orbitals or slight distortion can give a site a gradient or an asymmetry that the structure's symmetry forbids. Where it makes a site's atoms differ, the largest is given. An NQR line leaves out the hyperfine field of that order, which would split it.", "The remaining notes are on the crystal's structure and ground state.", "The gap in r²SCAN+rVV10 is typically 20 to 30% too narrow, by our tests.", "r²SCAN+rVV10 can choose the wrong magnetic order, or give one to a crystal that really has none."], "structure": {"cell": {"a": 4.135, "c": 16.535}, "sites": [["Cs", "2d", "1/3", "2/3", 0.2555], ["Gd", "1a", 0, 0, 0], ["Sc", "1b", 0, 0, 0.5], ["Se", "2d", "1/3", "2/3", 0.586], ["Se", "2d", "1/3", "2/3", 0.9022]], "relaxed_in": "r²SCAN+rVV10", "starting_structure": "a calculated one from the Open Quantum Materials Database"}, "values": {"sites": {"Cs": {"Vzz_1e21_V_per_m2": -16.6, "asymmetry": 0.0, "isotope": "133Cs", "quadrupole_coupling_size_MHz": 1.38, "highest_NQR_line_MHz": 0.296}, "Gd": {"Vzz_1e21_V_per_m2": 1.04, "asymmetry": 0.05, "isotope": "155Gd", "quadrupole_coupling_size_MHz": 32.0, "highest_NQR_line_MHz": 16.0}, "Sc": {"Vzz_1e21_V_per_m2": 0.91, "asymmetry": 0.0, "Vzz_axis": "along c", "isotope": "45Sc", "quadrupole_coupling_size_MHz": 4.86, "highest_NQR_line_MHz": 1.04}, "Se1": {"Vzz_1e21_V_per_m2": -3.07, "asymmetry": 0.0}, "Se2": {"Vzz_1e21_V_per_m2": 1.34, "asymmetry": 0.01}}}, "ground_state": {"method": "r²SCAN+rVV10", "program": "dft", "energy_above_hull_meV_per_atom": 13, "magnetic_order": "antiferromagnetic"}, "run_times": {"this_property": ["r²SCAN+rVV10 single point with electric field gradients (16 atoms, 150 k-points, spin-polarised): 71 s on 16 vCPUs (Intel Xeon)."]}}